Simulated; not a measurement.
{"series": "Capture at the (+3/+2) level of P_C in 4H-SiC, alone and with a neighbouring defect", "what_changes": "the neighbour", "about": "These values are gathered from the members' own records, and the series may have further members that aren't given here. A pair of members is compared in the methods that have both. The methods disagree on it if two put it in opposite orders, each by more than any stated margin, and it's otherwise too close to tell if one is within that margin. Signs are counted likewise. A percentage is null where the mean size is within the margin. Agreement between methods doesn't show that they're right.", "quantities": [{"quantity": "the level above the valence band, in eV", "methods_and_checks": ["DFT, in supercells of 120 to 224 sites, with the screened hybrid HSE06, r²SCAN with 1/ε∞ of exact exchange (DD-r²SCAN), the middle-range hybrid HISS and plain r²SCAN. Each has its own band edges and its own curves, along the line between the two charges' minima. A small v is a vacancy. HSE06's levels passed their lab check, missing 55 measured ones, mostly in Si, Ge and GaN, by 0.13 eV on average (10% of the gap), while HISS's and r²SCAN's failed it. HSE06's differences within a host missed by 0.14 eV, nearly their own mean size, its only three in oxides were about 0.4 eV too shallow, and no gate oxide or silicon nitride was checked."], "members": [{"member": "P_C–v_C", "note": "It lies on the quasi-cubic site of C and the quasi-cubic site of C. Its own record has further notes.", "HSE06": 0.91, "DD-r²SCAN": 0.99, "HISS": 1.25, "r²SCAN": 0.47}, {"member": "P_C–C_i", "note": "It lies on the quasi-cubic site of C. Its own record has further notes. At the charge +3 the two parts aren't bonded to each other, but lie on opposite sides of one Si. At the charge +2 the two parts aren't bonded to each other, but lie on opposite sides of one Si.", "HSE06": 0.39, "DD-r²SCAN": 0.46, "HISS": 0.59, "r²SCAN": 0.02}, {"member": "O_C–P_C", "note": "It lies on the hexagonal site of C and the quasi-cubic site of C. +2 is never the stable charge. Its own record has further notes.", "HSE06": 1.44, "DD-r²SCAN": 1.51, "HISS": 1.73, "r²SCAN": 1.01}, {"member": "P_C–S_C", "note": "It lies on the hexagonal site of C and the quasi-cubic site of C. Its own record has further notes.", "HSE06": 2.17, "DD-r²SCAN": 2.28, "HISS": 2.56, "r²SCAN": 1.7}, {"member": "Cl_C–P_C", "note": "It lies on the hexagonal site of C and the quasi-cubic site of C. Its own record has further notes.", "HSE06": 1.71, "DD-r²SCAN": 1.91, "HISS": 2.13, "r²SCAN": 1.3}], "agreement": {"margin": 0.03, "all methods": {"on_each_member's_sign": {"agree": 4, "disagree": 0, "too_close_to_tell": 1}, "on_each_pair's_order": {"agree": 10, "disagree": 0}}, "DD-r²SCAN against HSE06": {"on_each_member's_sign": {"agree": 5, "disagree": 0}, "on_each_pair's_order": {"agree": 10, "disagree": 0}, "mean_difference": 0.106, "mean_absolute_difference_as_percent_of_the_mean_size": 8.0, "mean_absolute_difference_in_changes_between_members_as_percent_of_their_mean_size": 6.9}, "HISS against HSE06": {"on_each_member's_sign": {"agree": 5, "disagree": 0}, "on_each_pair's_order": {"agree": 10, "disagree": 0}, "mean_difference": 0.328, "mean_absolute_difference_as_percent_of_the_mean_size": 24.8, "mean_absolute_difference_in_changes_between_members_as_percent_of_their_mean_size": 12.4}, "r²SCAN against HSE06": {"on_each_member's_sign": {"agree": 4, "disagree": 0, "too_close_to_tell": 1}, "on_each_pair's_order": {"agree": 10, "disagree": 0}, "mean_difference": -0.424, "mean_absolute_difference_as_percent_of_the_mean_size": 32.0, "mean_absolute_difference_in_changes_between_members_as_percent_of_their_mean_size": 5.3}}}, {"quantity": "the mean of the two charges' relaxation energies, in eV", "methods_and_checks": ["DFT, in supercells of 120 to 224 sites, with the screened hybrid HSE06, r²SCAN with 1/ε∞ of exact exchange (DD-r²SCAN), the middle-range hybrid HISS and plain r²SCAN. Each has its own band edges and its own curves, along the line between the two charges' minima. A small v is a vacancy. These missed their lab check: 20 in HSE06, mostly in GaN, were too large by 0.17 eV on average (53% of their mean), as an offset and not a factor, though changes within a host were good to 28%."], "members": [{"member": "P_C–v_C", "note": "It lies on the quasi-cubic site of C and the quasi-cubic site of C. Its own record has further notes.", "DD-r²SCAN": 0.58, "HISS": 0.63, "r²SCAN": 0.52}, {"member": "P_C–C_i", "note": "It lies on the quasi-cubic site of C. Its own record has further notes. At the charge +3 the two parts aren't bonded to each other, but lie on opposite sides of one Si. At the charge +2 the two parts aren't bonded to each other, but lie on opposite sides of one Si.", "HSE06": 0.69, "DD-r²SCAN": 0.68, "HISS": 0.75, "r²SCAN": 0.61}, {"member": "O_C–P_C", "note": "It lies on the hexagonal site of C and the quasi-cubic site of C. +2 is never the stable charge. Its own record has further notes.", "HSE06": 0.56, "DD-r²SCAN": 0.61, "HISS": 0.66, "r²SCAN": 0.54}, {"member": "P_C–S_C", "note": "It lies on the hexagonal site of C and the quasi-cubic site of C. Its own record has further notes. HSE06's, DD-r²SCAN's, HISS's and r²SCAN's rest on an extended curve.", "HSE06": 0.42, "DD-r²SCAN": 0.55, "HISS": 0.56, "r²SCAN": 0.42}, {"member": "Cl_C–P_C", "note": "It lies on the hexagonal site of C and the quasi-cubic site of C. Its own record has further notes.", "HSE06": 0.32, "DD-r²SCAN": 0.36, "HISS": 0.4, "r²SCAN": 0.29}]}, {"quantity": "the classical barrier to capturing a hole, in eV, where the level is in the gap and the curves give one under 2.5", "methods_and_checks": ["DFT, in supercells of 120 to 224 sites, with the screened hybrid HSE06, r²SCAN with 1/ε∞ of exact exchange (DD-r²SCAN), the middle-range hybrid HISS and plain r²SCAN. Each has its own band edges and its own curves, along the line between the two charges' minima. A small v is a vacancy. These missed their lab check: half of 16 in HSE06 were 0.12 to 2.3 eV where the measured activation energy is under 0.09, so a high one doesn't show that the real capture is slow."], "members": [{"member": "P_C–v_C", "note": "It lies on the quasi-cubic site of C and the quasi-cubic site of C. Its own record has further notes.", "HSE06": 0.05, "DD-r²SCAN": 0.08, "r²SCAN": 0.0}, {"member": "P_C–C_i", "note": "It lies on the quasi-cubic site of C. Its own record has further notes. At the charge +3 the two parts aren't bonded to each other, but lie on opposite sides of one Si. At the charge +2 the two parts aren't bonded to each other, but lie on opposite sides of one Si.", "HSE06": 0.04, "DD-r²SCAN": 0.02, "HISS": 0.01}, {"member": "O_C–P_C", "note": "It lies on the hexagonal site of C and the quasi-cubic site of C. +2 is never the stable charge. Its own record has further notes.", "r²SCAN": 0.07}, {"member": "P_C–S_C", "note": "It lies on the hexagonal site of C and the quasi-cubic site of C. Its own record has further notes."}, {"member": "Cl_C–P_C", "note": "It lies on the hexagonal site of C and the quasi-cubic site of C. Its own record has further notes."}]}]}